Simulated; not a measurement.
{"formula": "Sc2CF2", "space_group": "P-3m1", "property": "large polarons", "method": {"name": "r²SCAN+rVV10, by Fröhlich's model and Feynman's solution of it, from the band masses, the Born charges and the vibrations at Γ, with the response to a field in r²SCAN", "program": "dft", "known_error": "In our tests on six simple semiconductors and halides, the electrons' coupling lay within 20% of the value that follows from measurements in five (listed by Devreese, arXiv:cond-mat/0004497) and was half of it in CuCl (whose measured phonon we took from memory), and holes, edges of d or f bands and compounds of Pb, Bi or Po weren't tested."}, "notes": ["Masses are in electron masses, at the polar phonons' energy from each band edge, and α is the Fröhlich coupling. The model leaves out short-range forces, which can trap a carrier whatever its α.", "The remaining notes are on the crystal's structure and ground state.", "The gap in r²SCAN+rVV10 is typically 20 to 30% too narrow, by our tests."], "caution": "Some of these results are doubtful; see the notes after them.", "structure": {"cell": {"a": 3.302, "c": 6.435}, "sites": [["Sc", "2d", "1/3", "2/3", 0.1954], ["C", "1a", 0, 0, 0], ["F", "2d", "1/3", "2/3", 0.6367]], "relaxed_in": "r²SCAN+rVV10", "starting_structure": "a calculated one from the Open Quantum Materials Database"}, "values": {"electron_frohlich_coupling": 1.42, "electron_polaron_binding_meV": 103, "electron_polaron_mass_m_e": 0.88, "hole_frohlich_coupling": 2.51, "hole_polaron_binding_meV": 182, "hole_polaron_mass_m_e": 3.8, "mean_longitudinal_polar_phonon_meV": 72}, "ground_state": {"method": "r²SCAN+rVV10", "program": "dft", "energy_above_hull_meV_per_atom": 0, "magnetic_order": "none"}, "notes_on_the_results": {"notes": ["ε∞ is 6.59 and ε₀ is 23.8, and 1/ε∞ − 1/ε₀, as a mean over directions, is 0.113. The longitudinal polar modes that screen most lie between 43 and 86 meV.", "Electrons, at M: the conductivity mass is 0.65, and α uses ⟨√m⟩² = 0.77. Summed over the polar modes, α is 1.42, and with a mean phonon of 71 meV the length √(ħ/2mω) is 8.3 Å. The polaron is bound by 103 meV, and its mass is 0.88. With the band's anisotropy, the coupling is taken to add to the polaron's mass as α = 1.65 would in a round band. By direction and band, the masses run from about 0.32 to 2.1 or more, so one mass stands for them only roughly.", "Holes, at Γ: the conductivity mass is 1.9, and α uses ⟨√m⟩² = 2.1, over 2 bands. Summed over the polar modes, α is 2.51, and with a mean phonon of 70 meV the length √(ħ/2mω) is 5.0 Å. The polaron is bound by 182 meV, and its mass is 3.8. With the band's anisotropy, the coupling is taken to add to the polaron's mass as α = 3.23 would in a round band. The bands' mixing, which is left out, would make the polaron heavier. By direction and band, the masses run from about 0.45 to 17 or more, so one mass stands for them only roughly. So heavy a carrier, with so short a length, may really be a small polaron, which this model doesn't describe.", "With so narrow a calculated gap, ε∞ and a light band's mass can be far off, and the polarons' values with them."]}, "run_times": {"this_property": ["r²SCAN+rVV10 finite-difference Γ-point phonons with their ground state (5 atoms, 288 k-points): 10 s on 16 vCPUs (AMD EPYC).", "r²SCAN DFPT permittivity and Born charges with their ground state (5 atoms, 288 k-points, further k-points of its own for the field's response): 26 s on 4 vCPUs (AMD EPYC).", "r²SCAN+rVV10 single point with band energies, 2 runs (5 atoms, 196 k-points): 5 s (bands at 98 k-points) and 6 s (bands at 56 k-points) on 4 vCPUs (AMD EPYC).", "Together these used 5.1 vCPU-minutes."]}}